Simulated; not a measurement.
{"property": "core-level binding energies and their shifts (XPS)", "surface": "Mo(110), with half a layer of O in threefold hollows (2×1)", "species": "Hthd (2,2,6,6-tetramethyl-3,5-heptanedione (enol)), after a reaction on the surface. It is split into C11H19O2 (bonded to the surface's Mo) and H (bonded to the surface's O). Within the adsorbate 1 O–H bond opened. Within the slab 1 Mo–O bond opened.", "structure_from": "r²SCAN+rVV10 in our DFT code relaxed it, after a search with a learned potential. That search was for the whole adsorbate and met this product on the way, so other products may lie lower, and the barrier to it wasn't calculated. In that functional it lies at -2.02 eV from the clean slab and the free adsorbate.", "series": ["Core levels of the products of the adsorption of the β-diketones on Mo(110), with half a layer of O in threefold hollows (2×1), changing the end groups", "Core levels of the products of the adsorption of Hthd on metals with adsorbed O, changing the metal, with its usual cover of O", "Core levels of the products of the adsorption of Hthd on the metals, nitrides and oxides that meet in selective deposition, changing the surface"], "slab": "The slab was cut from the bulk crystal, with 4 atomic layers. The lowest 2 are held at the bulk's places. Its pattern was then repeated in a wider cell. Here its cell has 104 Mo, 15 O, 11 C and 20 H in all, on 1.82 nm², which makes 0.55 of the added species per nm². The pattern of O is borrowed from W(110).", "definition": "A binding energy is the energy that takes one electron out of that atom's core shell, with the other electrons relaxed and the nuclei held, as in the main line of an X-ray photoelectron spectrum (XPS). It counts from the Fermi level. For a shift from a gas, the clean face's work function is added. A shift is this line less the other, so that a positive one is a higher binding energy. Its initial-state part is the change in the depth of the shell's Kohn–Sham level without a hole, and its final-state part is the rest, which is negative where the hole is better screened. Satellites, multiplets and vibrations are left out.", "method": "Plane-wave PAW DFT in VASP 6.6.1, in r²SCAN, RPBE and PBEsol, all on that one structure, with a cutoff of 450 eV, real-space projectors, Gaussian smearing of 0.15 eV, a shifted 3×3 mesh, and the Coulomb kernel cut off across the vacuum. The PAW files are Mo_sv, O, C and H. Each energy is the difference of two self-consistent total energies, with and without the hole (ΔSCF). The hole is spherical and has no spin, and the rest of the core is frozen. The runs have no spin. The electron goes to the Fermi level. Our own classical correction, for a charge and its mirror image with the calculated dipole, takes out the repulsion of the hole's periodic images. Charges are Bader's, from critic2, and count the hole's own. They're only a rough guide to a shift, since a hole makes its atom's basin swell, and the border between two atoms of one element moves easily. So a species' gain of Bader electrons overstates what the hole draws from the slab, most of all where its atom is bonded to the surface. A bond here is a distance within about 0.4 Å of the sum of two covalent radii.", "scale": "The calculation gives only differences, so each functional is made to match one measured line of each element, which no shift depends on: O 1s at 539.9 eV in H2O gas (as given by Ozaki et al., 2016); C 1s at 290.84 eV in CH4 gas (as given by Wang and Chong, 2025); Mo 3d5/2 at 227.9 eV from the Fermi level in molybdenum (as given by the X-Ray Data Booklet).", "known_errors": "Our lab check was on faces of metals, clean and with atoms or small molecules. r²SCAN missed 19 measured shifts of the substrate's own top atoms by 0.07 eV on average, or 20% of their mean size (RPBE by 0.06 eV and PBEsol by 0.06 eV), and by 0.1 at most, and had the right sign in 15 of the 15 of 0.2 eV or more. It missed 34 binding energies by 0.20 eV on average, or 0.05% (RPBE by 0.26 eV and PBEsol by 0.27 eV), and by 0.7 at most. In a change of those from one species or surface to another it missed by 0.29 eV, or 23% of the changes' mean size. That met our own marks. It had no case like this one, with such a species on this sort of substrate, so these values' errors may be larger. On the molecules by which we chose the PAW files, r²SCAN's shifts differed on average from those of all-electron PySCF, whose whole core relaxes, by 0.03 eV for O (2%; 8 molecules; 0.05 eV in the final-state part alone), 0.05 eV for C (1%; 10 molecules; 0.03 eV in the final-state part alone) and 0.17 eV for Mo (3%; 4 molecules; 0.04 eV in the final-state part alone). In tests on Al, Cu or Ru, a line moved by 0.02 eV on average and 0.07 at most with the holes twice as far apart, at the same coverage (6 holes, in PBEsol); by 0.01 eV on average and 0.02 at most with a finer k-mesh (6 holes, in PBEsol); by 0.04 eV on average and 0.14 at most with a cutoff of 600 eV and exact projectors (6 holes, in r²SCAN). At the top of a tall species the holes' distance moved one by 0.11 eV. No thicker slab of a metal was tested. No shift of a surface species from a free molecule was checked against measurements, and such a one also has the error of the face's vacuum level. The lines are for this coverage, and include the field of the species in the other cells. In three PBEsol tests outside metals, a quarter of the coverage moved a line by 0.14 to 0.37 eV, or 14 to 27% of the species' change to the vacuum level. A line also depends on its structure: bonds 0.02 Å shorter moved one molecule's Hf 4f by 0.22 eV.", "substrate": {"about": "Its own lines are of a hole in a supercell of 64 atoms of the bulk crystal, at the slab's calculated lattice. The scales' crystals have lattices of their own, so even a pure metal's line can differ a little from the one that sets its scale.", "binding_energy_eV": {"Mo 3d5/2": {"r²SCAN": 227.9, "RPBE": 227.9, "PBEsol": 227.9}}, "clean_face's_work_function_eV": {"r²SCAN": 5.09, "RPBE": 4.9, "PBEsol": 5.16}, "work_function_with_the_species_in_r²SCAN_eV": 3.98}, "lines": [{"line": "O 1s", "atom": "O1", "which_is": "O in C11H19O2, bonded to C, and to 2 Mo of the surface", "atoms_like_it_with_itself": 2, "bond_lengths_ang": {"C": [1.3], "surface Mo": [2.19, 2.27]}, "height_over_the_clean_face's_outermost_heavy_atom_ang": 0.6, "binding_energy_eV": {"r²SCAN": 532.17, "RPBE": 532.09, "PBEsol": 532.3}, "shifts": [{"from": "free Hthd's O bonded to C", "eV": {"r²SCAN": 0.31, "RPBE": 0.15, "PBEsol": 0.37}, "initial-state_part_in_r²SCAN_eV": 3.04, "final-state_part_in_r²SCAN_eV": -2.73}], "in_r²SCAN": {"bader_charge_without_and_with_the_hole_e": [-1.22, -0.78], "species'_gain_of_bader_electrons_with_the_hole": 0.69, "correction_for_the_hole's_images_already_included_eV": 0.0}}, {"line": "C 1s", "atom": "C2", "which_is": "C in C11H19O2, bonded to O and 2 C", "atoms_like_it_with_itself": 2, "bond_lengths_ang": {"O": [1.3], "C": [1.39, 1.53]}, "height_over_the_clean_face's_outermost_heavy_atom_ang": 1.9, "binding_energy_eV": {"r²SCAN": 285.53, "RPBE": 285.4, "PBEsol": 285.57}, "shifts": [{"from": "free Hthd's C bonded to O and 2 C (the mean of 2 such atoms, at 292.26 eV in r²SCAN, which lie from 292.21 to 292.31)", "eV": {"r²SCAN": -1.63, "RPBE": -1.72, "PBEsol": -1.54}, "initial-state_part_in_r²SCAN_eV": 1.83, "final-state_part_in_r²SCAN_eV": -3.46}], "in_r²SCAN": {"bader_charge_without_and_with_the_hole_e": [0.67, -0.47], "species'_gain_of_bader_electrons_with_the_hole": 1.06, "correction_for_the_hole's_images_already_included_eV": 0.0}}, {"line": "C 1s", "atom": "C3", "which_is": "C in C11H19O2, bonded to 3 H and C", "atoms_like_it_with_itself": 6, "bond_lengths_ang": {"H": [1.09, 1.09, 1.09], "C": [1.54]}, "height_over_the_clean_face's_outermost_heavy_atom_ang": 3.2, "binding_energy_eV": {"r²SCAN": 284.86, "RPBE": 284.9, "PBEsol": 284.82}, "shifts": [{"from": "free Hthd's C bonded to 3 H and C (the mean of 6 such atoms, at 290.37 eV in r²SCAN, which lie from 290.15 to 290.46)", "eV": {"r²SCAN": -0.42, "RPBE": -0.51, "PBEsol": -0.42}, "initial-state_part_in_r²SCAN_eV": 1.14, "final-state_part_in_r²SCAN_eV": -1.56}], "in_r²SCAN": {"bader_charge_without_and_with_the_hole_e": [-0.05, -1.09], "species'_gain_of_bader_electrons_with_the_hole": 0.49, "range_of_the_like_atoms'_initial-state_shifts_from_this_one_eV": [-0.07, 0.3], "correction_for_the_hole's_images_already_included_eV": -0.09}}, {"line": "C 1s", "atom": "C4", "which_is": "C in C11H19O2, bonded to H and 2 C", "atoms_like_it_with_itself": 1, "bond_lengths_ang": {"H": [1.08], "C": [1.39, 1.39]}, "height_over_the_clean_face's_outermost_heavy_atom_ang": 2.5, "binding_energy_eV": {"r²SCAN": 284.03, "RPBE": 283.96, "PBEsol": 284.06}, "shifts": [{"from": "free Hthd's C bonded to H and 2 C", "eV": {"r²SCAN": -0.59, "RPBE": -0.75, "PBEsol": -0.61}, "initial-state_part_in_r²SCAN_eV": 1.64, "final-state_part_in_r²SCAN_eV": -2.23}], "in_r²SCAN": {"bader_charge_without_and_with_the_hole_e": [0.09, -1.3], "species'_gain_of_bader_electrons_with_the_hole": 0.75, "correction_for_the_hole's_images_already_included_eV": -0.01}}, {"line": "C 1s", "atom": "C5", "which_is": "C in C11H19O2, bonded to 4 C", "atoms_like_it_with_itself": 2, "bond_lengths_ang": {"C": [1.52, 1.53, 1.54, 1.54]}, "height_over_the_clean_face's_outermost_heavy_atom_ang": 2.8, "binding_energy_eV": {"r²SCAN": 285.49, "RPBE": 285.5, "PBEsol": 285.55}, "shifts": [{"from": "free Hthd's C bonded to 4 C (the mean of 2 such atoms, at 290.85 eV in r²SCAN, which lie from 290.72 to 290.98)", "eV": {"r²SCAN": -0.27, "RPBE": -0.38, "PBEsol": -0.27}, "initial-state_part_in_r²SCAN_eV": 1.44, "final-state_part_in_r²SCAN_eV": -1.71}], "in_r²SCAN": {"bader_charge_without_and_with_the_hole_e": [0.1, -0.98], "species'_gain_of_bader_electrons_with_the_hole": 0.56, "range_of_the_like_atoms'_initial-state_shifts_from_this_one_eV": [0.0, 0.06], "correction_for_the_hole's_images_already_included_eV": -0.06}}, {"line": "Mo 3d5/2", "atom": "Mo6", "which_is": "surface Mo bonded to O and 10 Mo, and to 2 O of the species", "atoms_like_it_with_itself": 1, "bond_lengths_ang": {"O": [2.11], "Mo": "2.65 to 3.23", "species O": [2.19, 2.22]}, "height_over_the_clean_face's_outermost_heavy_atom_ang": -1.0, "binding_energy_eV": {"r²SCAN": 228.41, "RPBE": 228.37, "PBEsol": 228.38}, "shifts": [{"from": "the substrate's own line", "eV": {"r²SCAN": 0.51, "RPBE": 0.47, "PBEsol": 0.48}, "initial-state_part_in_r²SCAN_eV": 0.62, "final-state_part_in_r²SCAN_eV": -0.11}], "in_r²SCAN": {"bader_charge_without_and_with_the_hole_e": [0.74, 0.29], "correction_for_the_hole's_images_already_included_eV": 0.0}}, {"line": "O 1s", "atom": "O7", "which_is": "surface O bonded to H and 2 Mo", "atoms_like_it_with_itself": 1, "bond_lengths_ang": {"H": [0.97], "Mo": [2.09, 2.13]}, "hydrogen_bonds": ["donated to O, 2.12 Å from the H"], "height_over_the_clean_face's_outermost_heavy_atom_ang": 0.5, "binding_energy_eV": {"r²SCAN": 531.29, "RPBE": 531.31, "PBEsol": 531.42}, "in_r²SCAN": {"bader_charge_without_and_with_the_hole_e": [-1.23, -0.84], "correction_for_the_hole's_images_already_included_eV": 0.0}}, {"line": "Mo 3d5/2", "atom": "Mo8", "which_is": "surface Mo bonded to 10 Mo, and to O of the species", "atoms_like_it_with_itself": 1, "bond_lengths_ang": {"Mo": "2.58 to 3.27", "species O": [2.27]}, "height_over_the_clean_face's_outermost_heavy_atom_ang": -1.2, "binding_energy_eV": {"r²SCAN": 227.71, "RPBE": 227.69, "PBEsol": 227.71}, "shifts": [{"from": "the substrate's own line", "eV": {"r²SCAN": -0.19, "RPBE": -0.2, "PBEsol": -0.19}, "initial-state_part_in_r²SCAN_eV": -0.03, "final-state_part_in_r²SCAN_eV": -0.16}], "in_r²SCAN": {"bader_charge_without_and_with_the_hole_e": [0.21, -0.2], "correction_for_the_hole's_images_already_included_eV": 0.0}}, {"line": "Mo 3d5/2", "atom": "Mo9", "which_is": "surface Mo bonded to O and 10 Mo, and to O of the species", "atoms_like_it_with_itself": 1, "bond_lengths_ang": {"O": [2.09], "Mo": "2.58 to 3.20", "species O": [2.27]}, "height_over_the_clean_face's_outermost_heavy_atom_ang": -1.1, "binding_energy_eV": {"r²SCAN": 228.12, "RPBE": 228.08, "PBEsol": 228.09}, "shifts": [{"from": "the substrate's own line", "eV": {"r²SCAN": 0.23, "RPBE": 0.18, "PBEsol": 0.19}, "initial-state_part_in_r²SCAN_eV": 0.39, "final-state_part_in_r²SCAN_eV": -0.16}], "in_r²SCAN": {"bader_charge_without_and_with_the_hole_e": [0.51, 0.07], "correction_for_the_hole's_images_already_included_eV": 0.0}}], "agreement_of_the_functionals": {"shifts_whose_sign_they_agree_on": 8, "shifts_whose_sign_they_disagree_on": 0, "their_mean_span": "0.11 eV, or 21% of the shifts' mean size"}, "clean_face's_top_atoms'_binding_energies_in_r²SCAN_eV": ["O bonded to 3 Mo, 0.0 Å deep: 530.12", "Mo bonded to 2 O and 10 Mo, 1.1 Å deep: 228.29", "Mo bonded to O and 10 Mo, 1.2 Å deep: 228.05", "Mo bonded to 14 Mo, 3.4 Å deep: 228.01"], "structure": {"about": "In Å, with z along the outward normal. The atoms with lines are numbered, and the rest of the species and the slab's nearest atoms follow.", "cell_ang": [[13.704, 0.0, 0.0], [-5.41, 13.261, 0.0], [0.0, 0.0, 23.0]], "atoms": ["O1 0.00 0.00 0.00", "C2 -0.12 0.13 1.29", "C3 -2.99 3.07 2.57", "C4 -1.26 0.66 1.88", "C5 1.01 -0.34 2.19", "Mo6 -1.53 0.00 -1.56", "O7 -4.59 -1.56 -0.09", "Mo8 -3.95 1.06 -1.84", "Mo9 1.10 -1.00 -1.72", "C 0.68 -1.80 2.57", "C 2.37 -0.29 1.49", "C 1.12 0.51 3.47", "C -2.50 0.98 1.33", "O -2.82 0.71 0.10", "C -3.53 1.66 2.24", "C -4.89 1.78 1.58", "C -3.70 0.85 3.54", "H -0.27 -1.85 3.10", "H 1.46 -2.18 3.23", "H 0.63 -2.43 1.69", "H 2.63 0.72 1.19", "H 2.39 -0.95 0.62", "H 3.14 -0.65 2.17", "H 0.28 0.36 4.14", "H 1.21 1.57 3.24", "H 2.02 0.20 4.01", "H -1.19 0.85 2.93", "H -5.34 0.82 1.34", "H -5.57 2.31 2.25", "H -4.84 2.37 0.65", "H -3.71 3.58 3.21", "H -2.03 3.02 3.09", "H -2.86 3.66 1.66", "H -4.49 1.31 4.13", "H -2.80 0.83 4.14", "H -4.00 -0.18 3.32", "H -4.17 -0.89 0.46", "Mo -5.90 -1.16 -1.66", "O 0.77 -2.73 -0.59", "O -1.82 -1.82 -0.53", "Mo -3.39 -2.16 -1.74", "O -6.73 0.38 -0.58", "O -3.21 4.49 -0.60", "Mo 2.77 0.97 -1.74", "Mo -2.31 3.05 -1.76", "O 1.86 2.42 -0.60", "O 4.42 1.40 -0.60", "Mo -4.43 2.48 -3.98", "Mo -3.70 -0.59 -3.89", "Mo 0.22 2.01 -1.74", "Mo 0.60 0.42 -3.94", "Mo -6.48 2.00 -1.76", "Mo 3.60 -2.05 -1.79", "Mo 1.34 -2.63 -3.92", "Mo -1.89 1.44 -3.97", "Mo -1.18 -1.61 -3.88", "Mo -0.87 -3.13 -1.72", "Mo -4.86 4.05 -1.72", "Mo 3.15 -0.58 -3.97", "O 3.32 -3.65 -0.60"]}, "run_times": ["the ground state of a slab in VASP, in PBEsol and then RPBE and then r²SCAN (150 atoms): 6,935 s on 32 vCPUs (Intel Xeon).", "a core hole of a slab in VASP, in PBEsol and then RPBE and then r²SCAN, 9 runs (150 atoms): 4,640 to 10,700 s each on 32 vCPUs (AMD EPYC, Intel Xeon)."]}